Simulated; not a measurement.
{"formula": "YAuZn", "space_group": "P6_3/mmc", "property": "relaxed structure and formation energy", "method": {"name": "r²SCAN", "program": "our DFT code", "known_error": "On alloys and other crystals with few anions or none in our tests, it missed measured formation enthalpies by 0.05 eV per atom and volumes by 1.5% on average. Its competing phases and elements may have used any of our builds. Put on one zero, their energies agreed within 0.13 meV per atom in nine of ten, but about one magnetic run in fifty ended in another state."}, "notes": ["A learned potential took the relaxation's first steps, and DFT finished it. No distortion of lower symmetry was looked for, except any that an order of spins or orbitals brings, so the crystal may be unstable against one.", "The values with spin–orbit coupling rest on a further run, with no atom moved. All the others leave it out. In our tests on six compounds, our DFT code and VASP differed by 0.01 eV per atom on average in the coupling's effect on the formation energy.", "The hull is built from a list of measured and predicted phases of these elements, in the same method. Most of those were relaxed by a learned potential and then loosely by DFT, which in a few left the potential's cell as it was.", "In our tests the cohesive energies of 22 transition metals missed by 0.4 eV per atom on average, and a compound carries its elements' errors in proportion.", "The states at the Fermi level are averaged over about 0.1 eV.", "The formation energy is relative to hcp Y (ferromagnetic in r²SCAN, unlike the real metal; the moments lower that metal by about 40 meV per Y atom), fcc Au and hcp Zn."], "structure": {"cell": {"a": 4.518, "c": 6.974}, "sites": [["Y", "2a", 0, 0, 0], ["Au", "2c", "1/3", "2/3", 0.25], ["Zn", "2d", "1/3", "2/3", 0.75]], "relaxed_in": "r²SCAN", "before_relaxation": {"source": "a calculated one from the Alexandria database", "space_group": "P6_3/mmc", "cell": {"a": 4.58, "c": 6.902}, "sites": [["Y", "2a", 0, 0, 0], ["Au", "2c", "1/3", "2/3", 0.25], ["Zn", "2d", "1/3", "2/3", 0.75]]}}, "values": {"formation_energy_eV_per_atom": -0.739, "energy_above_hull_meV_per_atom": 10, "cohesive_energy_eV_per_atom": 3.74, "band_gap_eV": 0.0, "states_at_fermi_level_per_eV_per_atom": 0.64, "unenhanced_sommerfeld_coefficient_mJ_per_K2_per_mol_of_atoms": 1.52, "density_g_per_cm3": 9.46, "volume_Å3_per_atom": 20.55, "magnetic_order": "none", "formation_energy_with_spin_orbit_eV_per_atom": -0.77, "band_gap_with_spin_orbit_eV": 0.0, "states_at_fermi_level_with_spin_orbit_per_eV_per_atom": 0.6, "dimensions_of_bonding": 3, "is_polar": false, "nearest_neighbours_Å": {"Au–Zn": 2.61, "Y–Au": 3.14}, "neighbours": {"Y": "6 Au at 3.14 Å, 6 Zn at 3.14 Å and 2 Y at 3.49 Å", "Au": "3 Zn at 2.61 Å and 6 Y at 3.14 Å", "Zn": "3 Au at 2.61 Å and 6 Y at 3.14 Å"}, "lowest_mixture_of_other_formulas": [{"formula": "Y3Au2Zn4", "space_group": "C2/m", "share_of_atoms": 0.5, "formation_energy_eV_per_atom": -0.635, "structure_is_from": "Alexandria"}, {"formula": "Y3Au4Zn2", "space_group": "Amm2", "share_of_atoms": 0.5, "formation_energy_eV_per_atom": -0.797, "structure_is_from": "the Materials Project"}], "energy_above_that_mixture_meV_per_atom": -23}, "notes_on_the_results": {"notes": ["The crystal lies 10 meV per atom above another structure of this formula, one built by analogy with a form of CeAuZn, in space group Pnma. That structure has a formation energy of −0.749 eV per atom and 20.3 Å³ per atom, and is listed with 12 atoms in its primitive cell. On its own mesh of k-points, that structure's gap is zero in r²SCAN.", "No lower state came from starting with parallel or opposed spins."]}, "run_times": {"relaxation_and_ground_state": ["The learned potential PET-MAD, first guess at the structure, which DFT may not use (6 atoms): 13 s on 4 vCPUs (AMD EPYC).", "Our DFT code, r²SCAN single point, 12 runs: from 6 s (6 atoms, 320 k-points, light settings) to 46 s (12 atoms, 160 k-points, spin-polarised, light settings) on 4 vCPUs (Intel Xeon), summing to 3.6 min.", "Our DFT code, r²SCAN single point (12 atoms, 256 k-points, spin-polarised, light settings): 34 s on 16 vCPUs (Intel Xeon).", "Our DFT code, r²SCAN relaxation (6 atoms, 384 k-points, 5 steps): 19 s on 4 vCPUs (Intel Xeon).", "Our DFT code, r²SCAN single point with band energies (6 atoms, 486 k-points, bands at 174 k-points): 17 s on 4 vCPUs (Intel Xeon).", "Our DFT code, r²SCAN single point with density of states (6 atoms, 245 k-points, 1,960-point k-mesh for the density of states): 14 s on 4 vCPUs (Intel Xeon).", "Our DFT code, r²SCAN+SOC single point with density of states (6 atoms, 245 k-points, 1,960-point k-mesh for the density of states): 21 s on 16 vCPUs (Intel Xeon).", "Together these used 33 vCPU-minutes."]}}